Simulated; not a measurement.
{"formula": "MnCo2AlC", "space_group": "P4/mmm", "property": "magnetic ground state among collinear orders", "method": {"name": "r²SCAN", "program": "dft", "known_error": "On metals of V to Ni other than oxides and halides in our tests, it told rightly whether a magnet has a net moment or is an antiferromagnet in 82 of 96, made strong magnets' net moments 14% too large on average, and gave moments to 13 of 22 that have no magnetic order. Its competing phases and elements may have used any of our builds. Put on one zero, their energies agreed within 0.13 meV per atom in nine of ten, but about one magnetic run in fifty ended in another state."}, "notes": ["The moments are spins alone, and a site's is that within a sphere whose radius is about 0.4 of its atom's shortest bond.", "r²SCAN puts the magnetic metals Cr, Fe and Co too low in energy beside many of their compounds, so one that has been made can seem unstable, most of all where that element is among its competing phases.", "Plain r²SCAN's moments in the antiferromagnetic metals that we tested were about right where the measured ones are large, but 1 to 2 μB too high where those are about 2 μB or less. Plain r²SCAN also gives moments, small or large, to many metals that have no magnetic order."], "caution": "Some of these results are doubtful; see the notes after them.", "values": {"magnetic_order": "antiferromagnetic", "kind_of_order_is_decided_in_this_method": false, "net_moment_μB_per_formula_unit": 0.0, "site_moments_μB": {"Mn": [2.24, -2.24], "Co": [0.67, -0.67], "C": [0.06, -0.06]}, "list_of_orders": [{"order": "parallel spins (1.0 μB on Co)", "energy_meV_per_magnetic_atom": 0}, {"order": "the ground state's order (spins opposed in half of the Co–Co pairs at 2.67 Å, half of the Co–Mn pairs at 2.68 Å, all of the Mn–Mn pairs at 3.77 Å and none at 3.80 Å)", "energy_meV_per_magnetic_atom": 5.9}, {"order": "spins opposed in half of the Co–Co pairs at 2.67 Å, half of the Co–Mn pairs at 2.68 Å, all of the Mn–Mn pairs at 3.77 Å and all at 3.80 Å (1.1 μB on Co)", "energy_meV_per_magnetic_atom": 9.9}, {"order": "Co opposed to Mn (spins opposed in none of the Co–Co pairs at 2.67 Å, all of the Co–Mn pairs at 2.68 Å, none of the Mn–Mn pairs at 3.77 Å and none at 3.80 Å) (1.2 μB on Co)", "energy_meV_per_magnetic_atom": 60}, {"order": "spins opposed in all of the Co–Co pairs at 2.67 Å, half of the Co–Mn pairs at 2.68 Å, none of the Mn–Mn pairs at 3.77 Å and all at 3.80 Å (0.2 μB on Co)", "energy_meV_per_magnetic_atom": 63}]}, "structure": {"cell": {"a": 3.756, "c": 3.768}, "sites": [["Mn", "1a", 0, 0, 0], ["Co", "2e", 0, 0.5, 0.5], ["Al", "1c", 0.5, 0.5, 0], ["C", "1b", 0, 0, 0.5]], "relaxed_in": "r²SCAN", "starting_structure": "a calculated one from the Alexandria database"}, "ground_state": {"method": "r²SCAN", "program": "dft", "energy_above_hull_meV_per_atom": 186}, "notes_on_the_results": {"notes": ["By their coarse meshes of k-points, the list's energies can be several meV off.", "The magnetic order is undecided, since the lowest states are too close to rank with confidence. One of them has a net moment of 4.5 μB per formula unit, and the values are for another. Spins are opposed in half of the Co–Co pairs at 2.66 Å and in half of the Co–Mn pairs at 2.66 Å. The spins form (110) layers 1.3 Å apart, two up and two down.", "This is the lowest state found from 16 collinear starts. The list's distances and energies, per Mn or Co atom, are from rougher runs with fewer k-points, on the structure relaxed from parallel spins. With the two compared states relaxed and with the full k-points, this state lies 3.0 meV per Mn or Co atom below parallel spins. The list leaves out further states, from +11.0 up.", "In its magnetic order, a distortion strains the crystal by up to 1.0% and shifts atoms by up to 0.03 Å, which is averaged out in the structure that is given."]}}